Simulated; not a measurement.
{"formula": "BaMnP2O7", "space_group": "P-1", "property": "band gap", "method": {"name": "HSE06, without phonons or spin–orbit coupling", "program": "dft", "known_error": "We have no test on such salts of divalent manganese, and in our tests on ten ionic halides without moments, to which it gave 4 to 6 eV, HSE06 was 1.1 to 2.6 eV narrower than the measured band gap."}, "notes": ["Whether the gap is direct is judged in the zone of the magnetic cell, which is twice as large as the crystal's primitive cell and folds its bands.", "Excitations within a partly filled d shell can absorb light far below this gap.", "The remaining notes are on the crystal's structure and ground state.", "r²SCAN+U can choose the wrong magnetic order, or give one to a crystal that really has none."], "values": {"band_gap_eV": 5.6, "gap_type": "indirect, but nearly direct", "least_direct_gap_eV": 5.61, "sizes_of_the_largest_moments_within_atomic_spheres_μB": {"Mn": 4.2}}, "structure": {"cell": {"a": 5.475, "b": 7.21, "c": 7.609, "alpha": 102.42, "beta": 90.58, "gamma": 93.63}, "sites": [["Ba", "2i", 0.2224, 0.2712, 0.4342], ["Mn", "2i", 0.2057, 0.1224, 0.8971], ["P", "2i", 0.2856, 0.6766, 0.9025], ["P", "2i", 0.2871, 0.7681, 0.2929], ["O", "2i", 0.0656, 0.8899, 0.3059], ["O", "2i", 0.0944, 0.8268, 0.9013], ["O", "2i", 0.2274, 0.4945, 0.7692], ["O", "2i", 0.2667, 0.6245, 0.0988], ["O", "2i", 0.2797, 0.6483, 0.4333], ["O", "2i", 0.4577, 0.2304, 0.1074], ["O", "2i", 0.4742, 0.1089, 0.698]], "relaxed_in": "r²SCAN+U (U = 1.7 eV on Mn)", "starting_structure": "a calculated one from the Materials Project"}, "ground_state": {"method": "r²SCAN+U", "program": "dft", "energy_above_hull_meV_per_atom": 0, "band_gap_eV": 4.56, "magnetic_order": "antiferromagnetic"}, "run_times": {"this_property": ["HSE06 single point with band energies (44 atoms, 8 k-points, bands at 1 k-point, spin-polarised): 60 s on 16 vCPUs (AMD EPYC)."]}}